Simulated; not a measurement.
{"material": "amorphous Sb₂₃Ge₇Se₄₆Te₂₄", "family": "selector and phase-change alloys", "design": {"base": "Se", "second": "Te", "second_percent": 24, "third": "Ge", "third_percent": 7, "fourth": "Sb", "fourth_percent": 23}, "nominal_atomic_percent": {"Ge": 7.0, "Sb": 23.0, "Se": 46.0, "Te": 24.0}, "method": "One cell of this glass, which learned potentials quenched from the melt and DFT then relaxed. One cell's values scatter about the glass's. The melts were cooled under a load, which was chosen to bring six trial glasses near their measured densities. So fast a quench leaves more disorder than a real glass has, and the composition may really crystallise or unmix. VASP then calculated the cells in r²SCAN+rVV10 at one k-point, without spin. A cell counts as relaxed if no force is over 0.15 eV/Å. A learned potential proposes how the ions follow a strain or a field, and directions in which it slides are pinned. That can leave one cell's modulus a fifth too high. The moduli are Voigt's averages, an upper bound. Neighbours are counted within 0.4 Å of the sum of their covalent radii but not across four-membered rings, and their means are over the atoms. The mean bond length averages each kind of bond's median. The formation energy is from the elements' crystals and molecules, whose runs had their own cutoff and k-meshes, with no correction. The electrons' responses are plain r²SCAN's. The spectrum is of independent electrons on a finer mesh, with the empty bands raised by HSE06's shift. Tauc's line is fitted where α is 100,000 to 400,000 per cm. The index is at 1550 nm, from that spectrum alone. The index leaves out the defects' absorption, below the Tauc gap or under 0.25 eV in r²SCAN. A nearly gapless cell's index can be a fifth from the others'.", "check_against_measurements": {"summary": "Against measurements on chalcogenide films and glasses, this method's mean error, and its root-mean-square error in a change, were: density 3% low and 4% (32 cases, and 1 with no value); Young's modulus 14% low and 20% (32 cases); index 7% high and 11% (18 cases); dielectric constant κ 4% high and 24% (8 cases, and 2 with no value); Tauc gap 22% low and 29% (27 cases). Over amorphous materials of all sorts, they were 1% high and 2% for 50 bond lengths, and 1% high and 13% for 53 coordination numbers. Between like materials the Tauc gap did no better than predicting no change. There were too few cases to judge dielectric constant κ. No formation energy or thermal conductivity was compared.", "properties": {"density": {"bar": "met", "least_change_taken_as_resolved": "10%"}, "Young's modulus": {"bar": "missed, with an error in a change of 20%, against a bar of 13% and 44% for predicting no change", "least_change_taken_as_resolved": "22%"}, "refractive index": {"bar": "missed, with an error in a change of 11%, against a bar of 3.5% and 22% for predicting no change", "least_change_taken_as_resolved": "13%"}, "mean bond length": {"bar": "missed, with an error in a change of 2.7% among films, against a bar of 2% and 22% for predicting no change", "least_change_taken_as_resolved": "4%"}, "mean coordination number": {"bar": "missed, with an error in a change of 13% (15% among films), against a bar of 10% and 69% for predicting no change", "least_change_taken_as_resolved": "17%"}}, "failed": {"Tauc gap, between like materials": "an error in a change of 29%, against a bar of 9% and 24% for predicting no change"}}, "atoms_in_the_cell": {"Ge": 7, "Sb": 24, "Se": 48, "Te": 25}, "density_g_per_cm3": 5.202, "youngs_modulus_gpa": 16.275, "mean_coordination": 2.442, "mean_bond_length_angstrom": 2.625, "formation_energy_ev_per_atom": -0.102, "bulk_modulus_gpa": 15.068, "shear_modulus_gpa": 6.165, "failures": [], "structure_from_the_learned_potential": {"cubic_cell_side_angstrom": 14.889, "positions_angstrom": {"Ge": [[8.159, 5.91, 10.63], [14.155, 6.325, 0.499], [2.778, 4.632, 7.883], [11.938, 2.842, 11.862], [0.606, 7.522, 12.245], [8.691, 12.54, 6.308], [1.038, 13.072, 9.339]], "Sb": [[10.707, 0.804, 7.569], [4.552, 6.005, 4.634], [13.681, 4.844, 9.775], [7.012, 10.725, 13.951], [0.171, 12.384, 2.952], [0.907, 3.664, 5.294], [1.622, 10.088, 14.817], [14.204, 14.593, 11.786], [6.298, 6.665, 13.548], [2.814, 11.049, 6.929], [5.845, 8.483, 2.183], [13.611, 8.529, 7.14], [12.988, 0.79, 2.512], [12.021, 11.216, 5.457], [10.265, 8.697, 9.485], [6.341, 4.278, 7.651], [9.076, 11.891, 2.276], [5.911, 12.495, 10.309], [2.745, 10.063, 10.748], [10.08, 12.118, 11.343], [14.369, 0.119, 6.207], [5.248, 4.186, 11.082], [6.575, 0.845, 7.586], [11.642, 14.329, 14.303]], "Se": [[12.485, 8.727, 4.815], [8.392, 8.158, 1.256], [14.782, 5.995, 2.771], [6.565, 13.079, 7.297], [8.621, 1.554, 6.163], [0.419, 0.607, 3.733], [4.576, 6.205, 7.802], [4.721, 6.145, 1.95], [2.323, 7.485, 10.601], [6.472, 4.091, 5.101], [13.632, 4.054, 14.819], [13.723, 13.979, 9.266], [7.942, 4.011, 11.978], [8.421, 5.724, 8.244], [4.51, 10.067, 8.705], [1.39, 6.685, 14.348], [8.954, 10.24, 6.317], [0.134, 9.827, 12.709], [14.595, 11.927, 5.514], [1.728, 13.511, 11.534], [3.076, 2.754, 6.46], [9.919, 7.131, 11.539], [1.047, 5.867, 6.788], [8.691, 13.625, 4.19], [11.854, 6.945, 8.224], [11.037, 0.649, 11.935], [6.273, 7.928, 4.807], [4.889, 8.778, 14.168], [12.378, 10.677, 7.963], [14.066, 2.703, 6.94], [12.97, 12.571, 12.91], [8.151, 1.252, 9.601], [7.832, 10.793, 10.628], [13.874, 0.841, 0.029], [13.375, 6.719, 11.631], [4.4, 4.876, 13.425], [9.441, 12.272, 13.837], [3.726, 2.71, 2.874], [6.585, 11.74, 1.465], [12.551, 13.01, 2.371], [6.187, 7.238, 10.987], [11.227, 3.91, 9.889], [14.282, 2.927, 11.52], [0.786, 10.669, 9.102], [11.898, 14.867, 5.37], [10.21, 13.19, 8.028], [0.959, 12.571, 14.798], [11.635, 10.02, 11.262]], "Te": [[6.928, 0.078, 11.575], [4.405, 14.387, 4.118], [3.135, 10.253, 3.204], [2.725, 13.885, 7.581], [6.824, 0.474, 1.57], [9.439, 6.185, 4.822], [11.21, 4.207, 14.008], [12.757, 4.244, 2.902], [4.425, 1.436, 10.937], [5.974, 3.149, 1.784], [5.002, 12.507, 13.047], [2.049, 2.626, 0.907], [9.023, 1.812, 0.501], [3.373, 0.657, 14.466], [2.24, 8.331, 4.973], [14.626, 9.556, 2.163], [9.908, 2.756, 2.963], [9.0, 5.443, 2.234], [12.318, 10.174, 0.755], [11.769, 4.666, 5.467], [2.993, 13.507, 1.421], [9.025, 9.445, 3.675], [4.976, 11.756, 4.852], [11.878, 7.545, 0.009], [2.308, 3.851, 10.287]]}}, "structure_relaxed_by_dft": {"cubic_cell_side_angstrom": 14.923, "positions_angstrom": {"Ge": [[8.146, 5.898, 10.629], [14.232, 6.405, 0.589], [2.775, 4.592, 7.857], [12.042, 2.903, 11.899], [0.577, 7.581, 12.335], [8.714, 12.544, 6.37], [1.007, 13.043, 9.395]], "Sb": [[10.678, 0.851, 7.494], [4.429, 6.074, 4.542], [13.795, 4.945, 9.875], [7.219, 10.805, 13.898], [0.15, 12.386, 2.999], [0.79, 3.597, 5.358], [1.635, 10.144, 14.863], [14.237, 14.653, 11.831], [6.291, 6.601, 13.585], [2.902, 11.011, 6.977], [5.742, 8.548, 2.067], [13.731, 8.559, 7.276], [13.05, 0.8, 2.579], [12.033, 11.175, 5.53], [10.347, 8.7, 9.573], [6.335, 4.324, 7.539], [9.259, 11.768, 2.343], [6.053, 12.504, 10.346], [2.771, 10.01, 10.811], [10.246, 12.184, 11.406], [14.382, 0.07, 6.255], [5.259, 4.139, 11.086], [6.582, 0.89, 7.606], [11.681, 14.551, 14.395]], "Se": [[12.597, 8.667, 4.929], [8.327, 8.006, 1.414], [0.028, 5.753, 2.792], [6.606, 13.114, 7.348], [8.585, 1.513, 6.064], [0.462, 0.656, 3.833], [4.54, 6.201, 7.835], [4.504, 6.275, 1.926], [2.231, 7.441, 10.627], [6.483, 4.337, 4.982], [13.695, 4.137, 14.856], [13.717, 13.925, 9.36], [7.899, 4.036, 12.056], [8.416, 5.741, 8.246], [4.567, 10.068, 8.809], [1.433, 6.851, 14.461], [9.002, 10.235, 6.418], [0.127, 9.898, 12.74], [14.61, 11.874, 5.534], [1.723, 13.492, 11.566], [3.087, 2.76, 6.369], [9.908, 7.107, 11.574], [0.998, 5.802, 6.833], [8.772, 13.553, 4.213], [11.98, 6.955, 8.326], [11.186, 0.687, 11.96], [5.999, 8.108, 4.786], [4.918, 8.746, 14.199], [12.456, 10.71, 8.058], [14.126, 2.586, 7.125], [12.881, 12.678, 12.998], [8.224, 1.331, 9.569], [7.997, 10.82, 10.678], [13.958, 0.887, 0.091], [13.393, 6.703, 11.815], [4.341, 4.83, 13.402], [9.326, 12.533, 13.825], [3.655, 2.827, 2.917], [6.776, 11.708, 1.462], [12.614, 12.951, 2.39], [6.189, 7.232, 11.046], [11.36, 3.949, 9.901], [14.375, 2.935, 11.607], [0.831, 10.64, 9.129], [11.932, 14.87, 5.348], [10.248, 13.254, 8.036], [0.868, 12.662, 14.876], [11.684, 9.99, 11.418]], "Te": [[7.081, 0.064, 11.547], [4.415, 14.604, 4.186], [3.346, 10.54, 2.932], [2.718, 13.79, 7.591], [6.756, 0.419, 2.055], [10.107, 6.447, 4.539], [11.253, 4.158, 14.052], [12.813, 4.096, 2.808], [4.503, 1.387, 10.753], [5.86, 2.977, 1.573], [5.123, 12.519, 13.077], [1.905, 2.752, 1.01], [8.796, 1.772, 0.426], [3.22, 0.945, 14.362], [2.006, 8.599, 4.29], [14.631, 9.564, 2.152], [9.897, 2.662, 2.817], [8.791, 5.33, 2.331], [12.276, 10.239, 0.747], [11.726, 4.367, 5.419], [2.956, 13.703, 1.115], [8.772, 9.386, 3.821], [5.025, 11.975, 4.9], [11.916, 7.534, 0.221], [2.352, 3.588, 10.204]]}}, "run_times": ["melt and quench on a learned NEP in LAMMPS, and an anneal on PET-MAD-S 1.6, 6 runs (96 to 104 atoms): 781 to 891 s each on 4 vCPUs (AMD EPYC).", "r²SCAN+rVV10 relaxation in VASP, 6 runs (96 to 104 atoms): 628 to 3,211 s each on 16 vCPUs (AMD EPYC, Intel Xeon).", "r²SCAN response to a field in VASP, 2 runs (96 atoms): 2,443 to 3,496 s each on 16 vCPUs (AMD EPYC, Intel Xeon).", "r²SCAN+rVV10 force constants in VASP (96 atoms): 533 s on 16 vCPUs (Intel Xeon).", "r²SCAN+rVV10 elastic constants in VASP, 6 runs (96 to 104 atoms): 723 to 2,102 s each on 16 vCPUs (AMD EPYC, Intel Xeon).", "HSE06 levels in VASP, 4 runs (96 to 104 atoms): 171 to 218 s each on 16 vCPUs (AMD EPYC, Intel Xeon).", "r²SCAN optical spectrum in VASP, 4 runs (96 to 104 atoms): 343 to 856 s each on 16 vCPUs (AMD EPYC, Intel Xeon).", "r²SCAN response to a field in VASP, with no result, 2 runs: 134 to 146 s each on 16 vCPUs (AMD EPYC)."]}